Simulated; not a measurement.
{"subject": "Diffusion of one Ag adatom at an A step (with a square microfacet) of Cu(111)", "series": ["Adatoms at an A step (with a square microfacet) of Cu(111), in which the adatom changes", "Ag adatoms at an A step (with a square microfacet) of metals' close-packed faces, in which the substrate's metal changes"], "substrate": "The cell has Cu₈₀ and one adatom, in 10.07 × 10.38 Å at 90°, and is 23.7 Å high. It was cut from the fcc crystal (a = 3.561 Å in r²SCAN+rVV10), with close-packed rows along x, and its lowest 40 atoms are held. The slab is the vicinal (3 2 2) face, whose straight steps have no kinks and lie only four or five rows apart. The clean slab was relaxed in each semilocal method, also from one random shake, which found nothing lower by over 0.02 eV. No other reconstruction was tried, whatever the real face does.", "method": {"r²SCAN+rVV10": "Plane-wave PAW in the DFT code, with a cutoff of 450 eV (the middle of a smooth one), 3 × 3 k-points centred on Γ, Gaussian smearing of 0.15 eV extrapolated to zero, and a dipole correction. Sites and saddles were run without spin, unless a test of each found a lower magnetic state. Each site and saddle is converged to 0.03 eV/Å on DFT's own forces, and each saddle's DFT curvature along its path is negative or nearly zero, unless a doubt says otherwise. Forces had an SCF tolerance of 1e-6 eV an atom, which is looser than the default. Each energy had the default, and the program's search for lower electronic states.", "PBEsol": "Converged in the same way at its own lattice constant (+0.1%), with a cutoff of 420 eV. Its points began at r²SCAN+rVV10's, and it had no search of its own for other sites or paths.", "RPBE": "Converged in the same way at its own lattice constant (+3.2%), with a cutoff of 420 eV. Its points began at r²SCAN+rVV10's, and it had no search of its own for other sites or paths.", "search": "The learned potential PET-MAD-S v1.6.0, corrected to this case's 22 r²SCAN+rVV10 points, proposed the structures. From 18 unlike places it found 6 sites and traced 4 paths between sites, and 3 exchanges with one surface atom, of which DFT followed the lowest if it came within about 0.6 eV of the hops. Every energy here is DFT's, but which sites a saddle joins, and the stability of each point in other directions, rest on that corrected potential.", "left_out": "The energies have no zero-point or thermal part, and no spin–orbit coupling. The cell is neutral, and the surface has no defects but those named."}, "known_errors": ["Against 5 measured barriers along steps, r²SCAN+rVV10's median error is 35% (0.27 eV), and against 10 measured Ehrlich–Schwoebel barriers it is 0.15 eV (120% of their mean size), with 0.68 eV the worst. PBEsol's are 39% and 136%, and RPBE's 30% and 98%. Always guessing the median measured value would err by 18% and 0.05 eV (44%), so both miss our marks. It was noticed afterwards that one measured descent probably counts from a trap at the step's brink. Counted so, r²SCAN+rVV10's median error falls to 0.10 eV (85%), which still misses. Real steps have kinks, at which descent can be easier. On flat faces, mostly of metals, r²SCAN+rVV10's barriers have a median error of 26% against 87 measurements, which misses our mark of 20%.", "Against 26 measured adsorption energies of metal atoms, nearly all on metals, r²SCAN+rVV10's median error is 26% (0.53 eV; always guessing the measured median gives 15%), and it binds too strongly in 21. That misses our mark of 10%.", "A harder search from other starts, begun on another potential, was made for 7 random cases of this sort (1 slower one had not ended, and may do worse). It changed none of 27 barriers by over 0.03 eV, and 1 more had a value in only one of the searches. Rearranged structures are only met by chance, and it met one over 0.1 eV below the usual search's lowest in none of those cases.", "In 4 random cases at steps, one more layer with a finer k-mesh and more vacuum changed barriers by a mean of 0.02 eV (4% of their mean size) and at most 0.05 eV, and adsorption energies by a mean of 0.01 eV (1% or less of their mean size) and at most 0.01 eV. It changed one case's Ehrlich–Schwoebel barriers by more, from +0.09 to -0.06 eV by a hop, and from -0.07 to -0.16 by exchange. Wider terraces weren't tried. "], "meanings": "An adsorption energy is from the clean slab and the free atom, and is negative where the atom binds. The terrace's hop runs along the step, between the first and second rows behind the edge's own. A barrier for descending counts from the lowest site at the brink, or from the terrace's if the brink has none. An Ehrlich–Schwoebel barrier is the descent's saddle less that of the terrace's hop. In an exchange the adatom takes the place of an atom of the edge, and pushes it out to the step's foot. Exchange on the terrace and along the foot isn't covered, though on some (100) faces it is the terrace's easier move.", "energies_eV": {"barrier for hopping on the terrace": {"r²SCAN+rVV10": 0.05, "PBEsol": 0.049, "RPBE": 0.041}, "barrier for hopping along the step's foot": {"r²SCAN+rVV10": 0.211, "PBEsol": 0.228, "RPBE": 0.168}, "barrier for descending by a hop": {"r²SCAN+rVV10": 0.538, "PBEsol": 0.536, "RPBE": 0.394}, "Ehrlich–Schwoebel barrier, by a hop": {"r²SCAN+rVV10": 0.505, "PBEsol": 0.481, "RPBE": 0.339}, "barrier for descending by exchange": {"r²SCAN+rVV10": 0.534, "PBEsol": 0.539, "RPBE": 0.513}, "Ehrlich–Schwoebel barrier, by exchange": {"r²SCAN+rVV10": 0.501, "PBEsol": 0.485, "RPBE": 0.459}, "energy at the step's foot, from the terrace": {"r²SCAN+rVV10": -0.505, "PBEsol": -0.514, "RPBE": -0.315}, "adsorption energy at the step's foot": {"r²SCAN+rVV10": -3.227, "PBEsol": -3.136, "RPBE": -2.144}}, "agreement_between_methods": ["The barrier for hopping along the step's foot spans 0.060 eV among these 3 methods, or 30% of their mean size.", "The adsorption energy at the step's foot spans 1.083 eV among these 3 methods, or 38% of their mean size.", "Of descent by a hop and descent by exchange, descent by a hop is lower in RPBE, while the two lie within 0.02 eV in r²SCAN+rVV10 and PBEsol.", "They agree on the sign of each energy that more than one of them gives."], "rates_per_second": {"about": "At 25, 100, 250 and 400 °C, for crossing one copy of that saddle from the site that its barrier counts from, by transition-state theory with no tunnelling or recrossing. Every method takes r²SCAN+rVV10's prefactors, which treat the adatom alone, on a held slab, as a quantum harmonic oscillator. The prefactors haven't been checked against measurements, and an error of 0.1 eV in a barrier changes a rate 49-fold at 25 °C and 5.6-fold at 400 °C.", "hopping on the terrace": {"prefactor": "1.2e12, 1.2e12, 1.2e12, 1.2e12 (from vibrations of 1.5, 1.7 and 4.1 THz at the site, and 2.2 and 4.2 THz across the saddle)", "note": "The barrier is under 3 kT from 25 °C in r²SCAN+rVV10, PBEsol and RPBE. The motion is then no longer by separate hops, and the rate is only a scale.", "r²SCAN+rVV10": "1.7e11, 2.5e11, 4.0e11, 5.1e11", "PBEsol": "1.8e11, 2.6e11, 4.1e11, 5.2e11", "RPBE": "2.4e11, 3.4e11, 4.9e11, 5.9e11", "fastest_over_slowest": "1.4, 1.3, 1.2, 1.2"}, "hopping along the step's foot": {"prefactor": "2.4e12, 2.4e12, 2.4e12, 2.4e12 (from vibrations of 2.1, 3.0 and 3.8 THz at the site, and 2.4 and 4.0 THz across the saddle)", "note": "The barrier is under 3 kT from 400 °C in RPBE. The motion is then no longer by separate hops, and the rate is only a scale.", "r²SCAN+rVV10": "6.5e8, 3.4e9, 2.2e10, 6.3e10", "PBEsol": "3.4e8, 2.0e9, 1.5e10, 4.7e10", "RPBE": "3.5e9, 1.3e10, 5.8e10, 1.3e11", "fastest_over_slowest": "10, 6.5, 3.8, 2.8"}, "descending by a hop": {"prefactor": "1.3e12, 1.3e12, 1.3e12, 1.3e12 (from vibrations of 1.7, 1.7 and 4.2 THz at the site, and 2.2 and 4.0 THz across the saddle)", "r²SCAN+rVV10": "1.0e3, 7.0e4, 8.5e6, 1.2e8", "PBEsol": "1.1e3, 7.5e4, 8.9e6, 1.3e8", "RPBE": "2.8e5, 6.2e6, 2.1e8, 1.5e9", "fastest_over_slowest": "2.7e2, 88, 24, 12"}, "descending by exchange": {"prefactor": "1.2e12, 1.2e12, 1.2e12, 1.2e12 (assumed to be that for hopping on the terrace, so these rates may be tenfold off or more)", "r²SCAN+rVV10": "1.1e3, 7.4e4, 8.6e6, 1.2e8", "PBEsol": "9.3e2, 6.3e4, 7.7e6, 1.1e8", "RPBE": "2.6e3, 1.4e5, 1.4e7, 1.7e8", "fastest_over_slowest": "2.8, 2.2, 1.8, 1.6"}}, "sites_and_saddles_in_r²SCAN+rVV10": {"terrace site": {"nearest_neighbours_A": "2 Cu at 2.53, 1 Cu at 2.56", "distance_beyond_the_edge's_row_A": -3.63, "height_over_the_edge's_row_A": 2.12, "most_displaced_atom_of_the_slab": "Cu, by 0.04 Å", "adatom's_Bader_charge_e": 0.02, "adatom's_Hirshfeld_moment_muB": 0.0, "change_in_the_work_function_eV": -0.42, "atoms_around_the_adatom_A": "Ag 0.00 0.00 0.00; Cu 1.29 0.23 -2.17; Cu -1.29 0.23 -2.17; Cu 0.00 -1.91 -1.71; Cu 0.00 2.34 -2.52; Cu 2.51 -1.88 -1.69; Cu -2.51 -1.88 -1.69"}, "saddle on the terrace": {"energy_over_the_terrace_site_eV": 0.05, "nearest_neighbours_A": "1 Cu at 2.48, 1 Cu at 2.49, 1 Cu at 2.88, 1 Cu at 2.95", "distance_beyond_the_edge's_row_A": -3.19, "height_over_the_edge's_row_A": 2.12, "most_displaced_atom_of_the_slab": "Cu, by 0.09 Å", "adatom's_Bader_charge_e": 0.02, "adatom's_Hirshfeld_moment_muB": 0.0, "change_in_the_work_function_eV": -0.43, "adatom's_rough_share_of_the_motion_along_the_path": 0.99, "atoms_around_the_adatom_A": "Ag 0.00 0.00 0.00; Cu 0.62 0.68 -2.30; Cu -0.69 -1.52 -1.85; Cu 1.82 -1.42 -1.73; Cu -1.89 0.65 -2.16; Cu -0.66 2.78 -2.63; Cu 0.59 -3.56 -1.43; Cu 3.12 0.66 -2.22; Cu -3.19 -1.46 -1.79; Cu 0.59 -1.19 -3.96"}, "site at the brink": {"energy_over_the_terrace_site_eV": 0.017, "nearest_neighbours_A": "3 Cu at 2.54", "distance_beyond_the_edge's_row_A": -1.35, "height_over_the_edge's_row_A": 2.11, "most_displaced_atom_of_the_slab": "Cu, by 0.05 Å", "adatom's_Bader_charge_e": 0.0, "adatom's_Hirshfeld_moment_muB": 0.0, "change_in_the_work_function_eV": -0.43, "atoms_around_the_adatom_A": "Ag 0.00 0.00 0.00; Cu 1.28 0.36 -2.16; Cu -1.28 0.36 -2.16; Cu 0.00 -1.79 -1.80; Cu 2.51 -1.73 -1.77; Cu -2.51 -1.74 -1.77; Cu 0.00 2.45 -2.56"}, "saddle of the descent by a hop": {"energy_over_the_terrace_site_eV": 0.555, "nearest_neighbours_A": "2 Cu at 2.47", "distance_beyond_the_edge's_row_A": 1.16, "height_over_the_edge's_row_A": 1.77, "most_displaced_atom_of_the_slab": "Cu, by 0.03 Å", "adatom's_Bader_charge_e": -0.01, "adatom's_Hirshfeld_moment_muB": 0.0, "change_in_the_work_function_eV": -0.33, "adatom's_rough_share_of_the_motion_along_the_path": 0.98, "atoms_around_the_adatom_A": "Ag 0.00 0.00 0.00; Cu -1.28 0.78 -1.96; Cu 1.29 0.78 -1.96; Cu 0.00 2.87 -2.28; Cu -1.26 -1.16 -3.53; Cu 1.26 -1.16 -3.53; Cu 0.00 0.98 -4.04"}, "saddle of the descent by exchange": {"energy_over_the_terrace_site_eV": 0.551, "nearest_neighbours_A": "1 Cu at 2.48, 1 Cu at 2.52, 1 Cu at 2.59, 1 Cu at 2.77", "distance_beyond_the_edge's_row_A": -0.53, "height_over_the_edge's_row_A": 1.56, "most_displaced_atom_of_the_slab": "Cu, by 1.33 Å, with its neighbours 1 Cu at 2.25, 1 Cu at 2.35, 1 Ag at 2.48, 1 Cu at 2.58, 1 Cu at 2.60 Å", "adatom's_Bader_charge_e": -0.09, "adatom's_Hirshfeld_moment_muB": 0.0, "change_in_the_work_function_eV": -0.21, "adatom's_rough_share_of_the_motion_along_the_path": 0.27, "atoms_around_the_adatom_A": "Ag 0.00 0.00 0.00; Cu -0.76 -1.99 -1.28; Cu 1.14 1.32 -1.82; Cu -1.40 1.28 -1.76; Cu 2.28 -0.80 -1.36; Cu -2.74 -0.74 -1.33; Cu 1.10 -0.64 -3.47; Cu -1.37 -0.65 -3.43; Cu -0.13 3.38 -2.20; Cu -0.14 1.52 -3.91"}, "site at the step's foot": {"energy_over_the_terrace_site_eV": -0.505, "nearest_neighbours_A": "3 Cu at 2.59, 1 Cu at 2.63, 1 Cu at 2.64", "distance_beyond_the_edge's_row_A": 2.33, "height_over_the_edge's_row_A": 0.17, "most_displaced_atom_of_the_slab": "Cu, by 0.04 Å", "adatom's_Bader_charge_e": -0.02, "adatom's_Hirshfeld_moment_muB": 0.0, "change_in_the_work_function_eV": -0.16, "atoms_around_the_adatom_A": "Ag 0.00 0.00 0.00; Cu -1.29 0.31 -2.22; Cu 1.29 0.31 -2.22; Cu 0.00 -1.85 -1.82; Cu -1.26 2.24 -0.59; Cu 1.26 2.24 -0.59; Cu -2.51 -1.82 -1.79; Cu 2.51 -1.82 -1.79; Cu 0.00 2.46 -2.70"}, "saddle along the step's foot": {"energy_over_the_terrace_site_eV": -0.294, "nearest_neighbours_A": "1 Cu at 2.47, 1 Cu at 2.65, 2 Cu at 2.66", "distance_beyond_the_edge's_row_A": 2.7, "height_over_the_edge's_row_A": 0.14, "most_displaced_atom_of_the_slab": "Cu, by 0.13 Å", "adatom's_Bader_charge_e": 0.01, "adatom's_Hirshfeld_moment_muB": 0.0, "change_in_the_work_function_eV": -0.21, "adatom's_rough_share_of_the_motion_along_the_path": 0.93, "atoms_around_the_adatom_A": "Ag 0.00 0.00 0.00; Cu 0.00 0.69 -2.37; Cu 0.00 2.56 -0.66; Cu 1.26 -1.46 -1.83; Cu -1.26 -1.46 -1.83; Cu 2.52 0.66 -2.22; Cu -2.52 0.66 -2.23; Cu -2.50 2.58 -0.65; Cu 2.50 2.58 -0.65; Cu 0.00 -3.57 -1.43; Cu 1.26 2.83 -2.75; Cu -1.27 2.83 -2.75; Cu 0.00 -1.14 -4.03"}}, "clean_surface": {"work_function_eV": {"r²SCAN+rVV10": 4.75, "PBEsol": 4.77, "RPBE": 4.43}}, "free_atom": {"moment_muB": {"r²SCAN+rVV10": 1.0, "PBEsol": 1.0, "RPBE": 1.0}}, "run_times": ["r²SCAN+rVV10 relaxation of a bulk metal in the DFT code (1 atoms): 8 s on 8 vCPUs (AMD EPYC).", "r²SCAN+rVV10 relaxation of a clean slab (80 atoms): 405 s on 16 vCPUs (AMD EPYC).", "search for sites and paths on the learned potential PET-MAD-S v1.6.0 (81 atoms): 292 s on 8 vCPUs (AMD EPYC).", "r²SCAN+rVV10 single points that steer the search in the DFT code, 3 runs (81 atoms): 146 to 516 s each on 16 vCPUs (AMD EPYC, Intel Xeon).", "search for sites and paths on the learned potential PET-MAD-S v1.6.0, corrected to the DFT points so far, 2 runs (81 atoms): 260 to 341 s each on 8 vCPUs (AMD EPYC).", "r²SCAN+rVV10 points that settle a minimum, and its search for lower states, in the DFT code, 3 runs (81 atoms): 474 to 689 s each on 16 vCPUs (AMD EPYC, Intel Xeon).", "r²SCAN+rVV10 points that settle a saddle, and its search for lower states, in the DFT code, 4 runs (81 atoms): 485 to 897 s each on 16 vCPUs (AMD EPYC, Intel Xeon).", "r²SCAN+rVV10 single point of a clean slab, with the search for lower states, in the DFT code (80 atoms): 380 s on 16 vCPUs (AMD EPYC).", "r²SCAN+rVV10 states of a free atom in the DFT code (1 atoms): 28 s on 8 vCPUs (AMD EPYC).", "r²SCAN+rVV10 single points for the adatom's vibrations in the DFT code, 6 runs (81 atoms): 324 to 509 s each on 16 vCPUs (AMD EPYC 9755).", "PBEsol relaxation of a bulk metal in the DFT code (1 atoms): 7 s on 8 vCPUs (AMD EPYC).", "PBEsol relaxation of a clean slab, 2 runs (80 atoms): 28 to 211 s each on 16 vCPUs (AMD EPYC).", "PBEsol single point of a clean slab, with the search for lower states, in the DFT code (80 atoms): 246 s on 16 vCPUs (AMD EPYC).", "PBEsol states of a free atom in the DFT code (1 atoms): 9 s on 8 vCPUs (AMD EPYC).", "PBEsol points that settle a minimum, and its search for lower states, in the DFT code, 3 runs (81 atoms): 286 to 372 s each on 16 vCPUs (AMD EPYC, Intel Xeon).", "PBEsol points that settle a saddle, and its search for lower states, in the DFT code, 4 runs (81 atoms): 382 to 908 s each on 16 vCPUs (Intel Xeon).", "RPBE relaxation of a bulk metal in the DFT code (1 atoms): 6 s on 8 vCPUs (AMD EPYC).", "RPBE relaxation of a clean slab, 2 runs (80 atoms): 34 to 251 s each on 16 vCPUs (AMD EPYC).", "RPBE single point of a clean slab, with the search for lower states, in the DFT code (80 atoms): 239 s on 16 vCPUs (AMD EPYC).", "RPBE states of a free atom in the DFT code (1 atoms): 10 s on 8 vCPUs (AMD EPYC).", "RPBE points that settle a minimum, and its search for lower states, in the DFT code, 3 runs (81 atoms): 327 to 620 s each on 16 vCPUs (Intel Xeon).", "RPBE points that settle a saddle, and its search for lower states, in the DFT code, 4 runs (81 atoms): 350 to 490 s each on 16 vCPUs (Intel Xeon)."]}